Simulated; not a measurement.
{"property": "core-level binding energies and their shifts (XPS)", "surface": "bare Co(0001)", "species": "H2O2 (hydrogen peroxide), after a reaction on the surface. It is split into 2 × OH (bonded to the surface's Co). Within the adsorbate 1 O–O bond opened.", "structure_from": "r²SCAN+rVV10 in our DFT code relaxed it, after a search with a learned potential. That search was for the whole adsorbate and met this product on the way, so other products may lie lower, and the barrier to it wasn't calculated. In that functional it lies at -5.20 eV from the clean slab and the free adsorbate.", "series": ["Core levels of the products of the adsorption of oxidants on bare Co(0001), changing the oxidant", "Core levels of the products of the adsorption of H2O2 on the close-packed faces of bare metals, changing the metal", "Core levels of the products of the adsorption of H2O2 on the metals, nitrides and oxides that meet in selective deposition, changing the surface"], "slab": "The slab was cut from the bulk crystal, with 4 atomic layers. The lowest 2 are held at the bulk's places. Here its cell has 64 Co, 2 O and 2 H in all, on 0.84 nm², which makes 1.19 of the added species per nm².", "definition": "A binding energy is the energy that takes one electron out of that atom's core shell, with the other electrons relaxed and the nuclei held, as in the main line of an X-ray photoelectron spectrum (XPS). It counts from the Fermi level. For a shift from a gas, the clean face's work function is added. A shift is this line less the other, so that a positive one is a higher binding energy. Its initial-state part is the change in the depth of the shell's Kohn–Sham level without a hole, and its final-state part is the rest, which is negative where the hole is better screened. Satellites, multiplets and vibrations are left out.", "method": "Plane-wave PAW DFT in VASP 6.6.1, in r²SCAN, RPBE and PBEsol, all on that one structure, with a cutoff of 450 eV, real-space projectors, Gaussian smearing of 0.15 eV, a shifted 3×3 mesh, and the Coulomb kernel cut off across the vacuum. The PAW files are Co, O and H. Each energy is the difference of two self-consistent total energies, with and without the hole (ΔSCF). The hole is spherical and has no spin, and the rest of the core is frozen. The runs are spin-polarised, with a free moment. The electron goes to the Fermi level. Our own classical correction, for a charge and its mirror image with the calculated dipole, takes out the repulsion of the hole's periodic images. Charges are Bader's, from critic2, and count the hole's own. They're only a rough guide to a shift, since a hole makes its atom's basin swell, and the border between two atoms of one element moves easily. So a species' gain of Bader electrons overstates what the hole draws from the slab, most of all where its atom is bonded to the surface. A bond here is a distance within about 0.4 Å of the sum of two covalent radii.", "scale": "The calculation gives only differences, so each functional is made to match one measured line of each element, which no shift depends on: O 1s at 539.9 eV in H2O gas (as given by Ozaki et al., 2016); Co 2p3/2 at 778.06 eV from the Fermi level in CoTe₂ (as given by Shelke et al., 2025).", "known_errors": "Our lab check was on faces of metals, clean and with atoms or small molecules. r²SCAN missed 19 measured shifts of the substrate's own top atoms by 0.07 eV on average, or 20% of their mean size (RPBE by 0.06 eV and PBEsol by 0.06 eV), and by 0.1 at most, and had the right sign in 15 of the 15 of 0.2 eV or more. It missed 34 binding energies by 0.20 eV on average, or 0.05% (RPBE by 0.26 eV and PBEsol by 0.27 eV), and by 0.7 at most. In a change of those from one species or surface to another it missed by 0.29 eV, or 23% of the changes' mean size. That met our own marks. The scale of Co is set in a metallic crystal, and carries over to other materials less well. On such scales r²SCAN's binding energies of gases were off from measurements by -0.1 to +0.1 eV for Sn, -1.2 to -0.3 eV for Ti, -1.1 to -0.3 eV for Cr, +0.3 to +0.4 eV for Fe and +0.2 to +0.9 eV for Co (at most 0.3%), and no other element was tested. A distance between such a line and another element's has that error too, and shifts between like compounds should be surer. On the molecules by which we chose the PAW files, r²SCAN's shifts differed on average from those of all-electron PySCF, whose whole core relaxes, by 0.03 eV for O (2%; 8 molecules; 0.05 eV in the final-state part alone) and 0.04 eV for Co (5%; 2 molecules; 0.17 eV in the final-state part alone). In tests on Al, Cu or Ru, a line moved by 0.02 eV on average and 0.07 at most with the holes twice as far apart, at the same coverage (6 holes, in PBEsol); by 0.01 eV on average and 0.02 at most with a finer k-mesh (6 holes, in PBEsol); by 0.04 eV on average and 0.14 at most with a cutoff of 600 eV and exact projectors (6 holes, in r²SCAN). At the top of a tall species the holes' distance moved one by 0.11 eV. No thicker slab of a metal was tested. No shift of a surface species from a free molecule was checked against measurements, and such a one also has the error of the face's vacuum level. The lines are for this coverage, and include the field of the species in the other cells. In three PBEsol tests outside metals, a quarter of the coverage moved a line by 0.14 to 0.37 eV, or 14 to 27% of the species' change to the vacuum level. A line also depends on its structure: bonds 0.02 Å shorter moved one molecule's Hf 4f by 0.22 eV.", "substrate": {"about": "Its own lines are of a hole in a supercell of 36 atoms of the bulk crystal, at the slab's calculated lattice. The scales' crystals have lattices of their own, so even a pure metal's line can differ a little from the one that sets its scale.", "binding_energy_eV": {"Co 2p3/2": {"r²SCAN": 778.42, "RPBE": 778.29, "PBEsol": 778.35}}, "clean_face's_work_function_eV": {"r²SCAN": 5.01, "RPBE": 4.78, "PBEsol": 5.1}, "work_function_with_the_species_in_r²SCAN_eV": 3.99}, "lines": [{"line": "O 1s", "atom": "O1", "which_is": "O in OH, bonded to H, and to 3 Co of the surface", "atoms_like_it_with_itself": 2, "bond_lengths_ang": {"H": [0.96], "surface Co": [1.95, 1.98, 2.03]}, "height_over_the_clean_face's_outermost_heavy_atom_ang": 1.4, "binding_energy_eV": {"r²SCAN": 531.56, "RPBE": 531.63, "PBEsol": 531.78}, "shifts": [{"from": "free H2O2's O bonded to H and O", "eV": {"r²SCAN": -4.31, "RPBE": -4.43, "PBEsol": -4.09}, "initial-state_part_in_r²SCAN_eV": -0.06, "final-state_part_in_r²SCAN_eV": -4.25}], "in_r²SCAN": {"bader_charge_without_and_with_the_hole_e": [-1.26, -0.91], "species'_gain_of_bader_electrons_with_the_hole": 0.48, "correction_for_the_hole's_images_already_included_eV": -0.01}}, {"line": "Co 2p3/2", "atom": "Co2", "which_is": "surface Co bonded to 9 Co, and to 2 O of the species", "atoms_like_it_with_itself": 1, "bond_lengths_ang": {"Co": "2.43 to 2.63", "species O": [2.03, 2.03]}, "height_over_the_clean_face's_outermost_heavy_atom_ang": 0.2, "doubt": "The atom has a moment, so its measured line is split by the hole's spin, and this is only about the mean of those parts.", "binding_energy_eV": {"r²SCAN": 778.35, "RPBE": 778.13, "PBEsol": 778.18}, "shifts": [{"from": "the substrate's own line", "eV": {"r²SCAN": -0.07, "RPBE": -0.16, "PBEsol": -0.17}, "initial-state_part_in_r²SCAN_eV": -0.22, "final-state_part_in_r²SCAN_eV": 0.15}], "in_r²SCAN": {"bader_charge_without_and_with_the_hole_e": [0.38, 0.22], "moment_without_and_with_the_hole_muB": [1.99, 0.69], "correction_for_the_hole's_images_already_included_eV": 0.0}}, {"line": "Co 2p3/2", "atom": "Co3", "which_is": "surface Co bonded to 9 Co, and to O of the species", "atoms_like_it_with_itself": 4, "bond_lengths_ang": {"Co": "2.38 to 2.63", "species O": [1.98]}, "height_over_the_clean_face's_outermost_heavy_atom_ang": 0.1, "doubt": "The atom has a moment, so its measured line is split by the hole's spin, and this is only about the mean of those parts.", "binding_energy_eV": {"r²SCAN": 778.33, "RPBE": 778.14, "PBEsol": 778.19}, "shifts": [{"from": "the substrate's own line", "eV": {"r²SCAN": -0.09, "RPBE": -0.15, "PBEsol": -0.16}, "initial-state_part_in_r²SCAN_eV": -0.14, "final-state_part_in_r²SCAN_eV": 0.05}], "in_r²SCAN": {"bader_charge_without_and_with_the_hole_e": [0.2, 0.06], "moment_without_and_with_the_hole_muB": [1.92, 0.6], "range_of_the_like_atoms'_initial-state_shifts_from_this_one_eV": [0.0, 0.05], "correction_for_the_hole's_images_already_included_eV": 0.0}}], "agreement_of_the_functionals": {"shifts_whose_sign_they_agree_on": 1, "shifts_whose_sign_they_disagree_on": 0, "other_shifts_within_0.1_eV_of_zero_in_one_or_more": 2, "their_mean_span": "0.17 eV, or 11% of the shifts' mean size"}, "clean_face's_top_atoms'_binding_energies_in_r²SCAN_eV": ["Co bonded to 9 Co, 0.0 Å deep: 778.28", "Co bonded to 12 Co, 1.9 Å deep: 778.47"], "structure": {"about": "In Å, with z along the outward normal. The atoms with lines are numbered, and the rest of the species and the slab's nearest atoms follow.", "cell_ang": [[9.853, 0.0, 0.0], [-4.927, 8.533, 0.0], [0.0, 0.0, 19.0]], "atoms": ["O1 0.00 0.00 0.00", "Co2 -0.05 1.63 -1.21", "Co3 1.32 -0.62 -1.34", "O 1.39 2.41 0.00", "H 1.49 2.55 0.95", "H -0.07 -0.15 0.95", "Co 1.27 3.80 -1.37", "Co -1.26 -0.59 -1.37", "Co 2.58 1.58 -1.34", "Co 2.51 -2.68 -1.43", "Co 1.26 -1.95 -3.34", "Co 3.74 -0.55 -1.44", "Co 2.48 0.18 -3.32", "Co -1.23 3.74 -1.45", "Co -2.46 1.60 -1.45", "Co 0.03 0.18 -3.28", "Co 0.03 -2.72 -1.45", "Co -1.19 2.29 -3.33", "Co 1.25 2.29 -3.28", "Co -1.17 -4.79 -1.44", "Co 3.72 -1.96 -3.36", "Co -1.20 -1.96 -3.36", "Co 0.03 4.43 -3.35", "Co -2.43 0.17 -3.35"]}, "run_times": ["the ground state of a slab in VASP, in PBEsol and then RPBE and then r²SCAN (68 atoms): 3,351 s on 16 vCPUs (AMD EPYC).", "a core hole of a slab in VASP, in PBEsol and then RPBE and then r²SCAN, 3 runs (68 atoms): 3,814 to 4,947 s each on 16 vCPUs (AMD EPYC, Intel Xeon)."]}